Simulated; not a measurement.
{"formula": "LaIr2Si4", "space_group": "Pnma", "property": "optical response and colour of a metal", "method": {"name": "r²SCAN", "program": "dft", "known_error": "In our tests on 21 metals, its reflectance near 633 nm missed the measured one by 4 percentage points in the median, but by 19 to 28 in copper, TiN and AuAl₂, and in an earlier test by 38 in VN."}, "notes": ["The spectrum is that of independent particles, without local fields or spin–orbit coupling. The free electrons' damping isn't calculated, but taken as 0.1 eV. The transitions between bands are smeared by 0.1 eV, and their lifetimes, which would smooth peaks and dips, are left out.", "A reflectance is a flat surface's at normal incidence, and the colour is that of its mirror reflection in daylight. They and ε are means over polarisations. The film is free-standing and has that mean ε, and the sunlight is AM1.5G. The sphere is far smaller than the wavelength, and a value for a range is a mean over photon energy.", "r²SCAN misplaces the f levels of La, so the transitions from or to them are unreliable.", "The lowest plasmon is taken as the first energy at which ε₁ rises through zero with an ε₂ under 2, or under 5 if that zero is sharp. The strongest peak of energy loss can lie far higher. Over 8 eV ε₁ often grazes zero, so the plasmon can be many eV wide, and another zero could have counted. Its energy hasn't been tested against measurement."], "values": {"unscreened_plasma_energy_of_free_electrons_eV": 3.02, "least_unscreened_plasma_energy_over_polarisations_eV": 1.63, "polarisation_of_plasmon_and_onset": "along b", "lowest_plasmon_eV": 17.76, "interband_onset_eV": null, "reflectance_percent": {"450 nm": 48, "550 nm": 45, "633 nm": 44, "650 nm": 44}, "permittivity_at_633_nm": {"ε1": 13, "ε2": 15}, "interband_ε2": {"0.5 eV": 36, "0.75 eV": 22, "1 eV": 17, "1.25 eV": 15, "1.5 eV": 13, "2 eV": 15, "3 eV": 18, "5 eV": 11}, "colour_CIELAB": {"L*": 73, "a*": 0, "b*": -3, "C*": 3}, "sunlight_absorbed_by_an_opaque_piece_percent": 52, "daylight_through_a_10_nm_film_percent": 25, "width_of_hyperbolic_range_eV": 0.0, "absorption_of_a_small_sphere_in_water_um2_per_um3": {"400 to 700 nm": 9.1, "700 to 1350 nm": 6.0}, "mean_interband_ε2_from_800_to_2500_nm": 19}, "structure": {"cell": {"a": 16.976, "b": 4.205, "c": 6.492}, "sites": [["La", "4c", 0.1409, 0.25, 0.0116], ["Ir", "4c", 0.21, 0.25, 0.4929], ["Ir", "4c", 0.4674, 0.25, 0.2442], ["Si", "4c", 0.0649, 0.25, 0.5362], ["Si", "4c", 0.3034, 0.25, 0.7909], ["Si", "4c", 0.3205, 0.25, 0.1866], ["Si", "4c", 0.4707, 0.25, 0.6401]], "relaxed_in": "r²SCAN", "starting_structure": "a calculated one from the Alexandria database"}, "ground_state": {"method": "r²SCAN", "program": "dft", "energy_above_hull_meV_per_atom": 105, "magnetic_order": "none"}, "notes_on_the_results": {"notes": ["The free electrons' plasma energy is 3.02 eV (1.6 along a, 4.5 along b and 2.1 along c). The plasmon is given for light polarised along b, where the crystal conducts best. That polarisation's ε₁ first rises through zero at 1.18 eV, but with an ε₂ of 7.9 that is too damped to count as a plasmon. The lowest zero that is sharp, or has little loss, is the plasmon at 17.76 eV.", "Up to 8 eV, the mean ε₂ of the transitions between bands has a local peak of 19 at 2.8 eV. For light polarised along b, the ε₂ of the transitions between bands is already over 1 at 0.3 eV, the lowest energy that is looked at, so no onset is given. A clear window, in which it stays under 1 just above the plasmon, is looked for only where the plasmon lies under 5 eV.", "At 633 nm, depending on the polarisation, it reflects 46% along a, 42% along b and 45% along c, a contrast of 5 points by the unrounded values.", "Between 0.5 and 5 eV, a small sphere of it in water absorbs with its most prominent peak at 1.12 eV, where its cross-section for each volume is 7.6 μm² per μm³ and ε is −2.3 + 8.0i for the polarisation that absorbs most. By 5 eV that cross-section has risen further, to 39. The sphere's plasmon needs ε₁ near −3.5 and a small ε₂.", "From 0.3 eV, the lowest energy that is looked at, to 1.17 eV, ε₁ is negative for one polarisation and positive for another, and that is the widest of several such stretches. But to count as hyperbolic it has to be larger in size than ε₂ in both, and no such range is 0.05 eV wide. Within that stretch it comes nearest at 0.64 eV, where ε is 17 + 30i along a, −46 + 26i along b and 1.8 + 33i along c."]}, "run_times": {"this_property": ["r²SCAN single point with independent-particle optics (28 atoms, 140 k-points, 70-point k-mesh for the optics, 350 bands, k·p interpolation between the k-points): 4.0 min on 16 vCPUs (Intel Xeon)."]}}